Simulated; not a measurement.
{"formula": "BaLaCuTeSe2", "space_group": "Cmcm", "property": "Raman spectrum", "method": {"name": "harmonic modes at Γ, from force constants by displacements in r²SCAN+rVV10, and Born charges and Raman tensors by perturbation theory in r²SCAN, with Placzek's formula for a powder's areas at 532 nm and 300 K, off resonance", "program": "The DFT code, with our own scripts for the modes, their symmetries and their areas", "known_error": "In our tests on 40 insulators, half of 110 measured Raman lines were met within 1.4%, and nine in ten within 7%; the line of largest area was the one that is measured strongest in 8 of 10 crystals (whose spectra we took from memory), and no efficiency was set against a measured one."}, "notes": ["Strongest means of largest area. Widths aren't calculated, and a narrow line may stand taller.", "Only a few kinds of bond are examined in naming a mode's motion, so it may also stretch others.", "Wavevectors q are in the reciprocal axes of the conventional cell. After ≡ comes the shortest equivalent one.", "The values leave out spin–orbit coupling.", "The remaining notes are on the crystal's structure and ground state.", "r²SCAN+rVV10 puts Cu's and Ag's filled d levels too high, so such a compound's gap is typically 0.6 to 1.1 eV too narrow, and can close."], "caution": "Some of these results are doubtful; see the notes after them.", "structure": {"cell": {"a": 4.337, "b": 14.332, "c": 11.715}, "sites": [["Ba", "4c", 0, 0.2323, 0.25], ["La", "4a", 0, 0, 0], ["Cu", "4c", 0, 0.5278, 0.25], ["Te", "4c", 0, 0.9188, 0.25], ["Se", "8f", 0, 0.3701, 0.5797]], "relaxed_in": "r²SCAN+rVV10", "starting_structure": "a calculated one from the Open Quantum Materials Database"}, "values": {"lines_allowed_by_symmetry": 15, "strongest_line_cm-1": 53, "strongest_line_percent_of_area": 35, "strongest_line_efficiency_1e-9_per_cm_per_sr": 370, "total_efficiency_1e-9_per_cm_per_sr": 1100, "lines": [{"frequency_cm-1": 46, "symmetry": "B1g", "area_percent_of_strongest": null, "kinetic_energy_and_motion": "Te 40%, Cu 28%, Ba 27%"}, {"frequency_cm-1": 50, "symmetry": "B3g", "area_percent_of_strongest": null, "kinetic_energy_and_motion": "Ba 55%, Se 33%"}, {"frequency_cm-1": 53, "symmetry": "Ag", "area_percent_of_strongest": 100, "kinetic_energy_and_motion": "Te 30%, Ba 28%, Cu 25%"}, {"frequency_cm-1": 80, "symmetry": "B3g", "area_percent_of_strongest": 11, "kinetic_energy_and_motion": "Cu 43%, Ba 33%, Se 23%"}, {"frequency_cm-1": 84, "symmetry": "B1g", "area_percent_of_strongest": 5, "kinetic_energy_and_motion": "Ba 60%, Cu 26%"}, {"frequency_cm-1": 92, "symmetry": "Ag", "area_percent_of_strongest": 42, "kinetic_energy_and_motion": "Ba 63%, Se 19%, Cu 16%"}, {"frequency_cm-1": 125, "symmetry": "B1g", "area_percent_of_strongest": 5, "kinetic_energy_and_motion": "Te 51%, Cu 46%"}, {"frequency_cm-1": 129, "symmetry": "B3g", "area_percent_of_strongest": "<1", "kinetic_energy_and_motion": "Te 81%, Se 17%"}, {"frequency_cm-1": 131, "symmetry": "B2g", "area_percent_of_strongest": 13, "kinetic_energy_and_motion": "Se 100%"}, {"frequency_cm-1": 132, "symmetry": "Ag", "area_percent_of_strongest": 47, "kinetic_energy_and_motion": "Te 67%, Cu 20%"}, {"frequency_cm-1": 135, "symmetry": "B1g", "area_percent_of_strongest": "<1", "kinetic_energy_and_motion": "Se 90%"}, {"frequency_cm-1": 156, "symmetry": "B3g", "area_percent_of_strongest": 4, "kinetic_energy_and_motion": "Se 76%, Te 17%"}, {"frequency_cm-1": 158, "symmetry": "Ag", "area_percent_of_strongest": 19, "kinetic_energy_and_motion": "Se 61%, Cu 38%; stretches Cu–Se"}, {"frequency_cm-1": 159, "symmetry": "Ag", "area_percent_of_strongest": 35, "kinetic_energy_and_motion": "Se 96%"}, {"frequency_cm-1": 163, "symmetry": "B3g", "area_percent_of_strongest": 5, "kinetic_energy_and_motion": "Se 51%, Cu 44%; stretches Cu–Se"}], "optical_modes_by_where_symmetry_allows_them": {"Raman": "5Ag + 4B1g + B2g + 5B3g", "infrared": "6B1u + 6B2u + 4B3u", "neither Raman nor infrared": "2Au"}, "mean_electronic_permittivity": 6.65}, "ground_state": {"method": "r²SCAN+rVV10", "program": "dft", "energy_above_hull_meV_per_atom": 27, "magnetic_order": "none"}, "notes_on_the_results": {"notes": ["Its lines under 50 cm⁻¹ aren't counted among the strongest, in the shares or in the efficiencies. They lie close to the laser's own line, and their areas go nearly as the inverse square of an unsure frequency. As calculated, and in percent of the strongest line above 50 cm⁻¹, those areas are 64 at 46 and 35 at 50 cm⁻¹.", "In the vibration at 53 cm⁻¹, with the largest move of an atom taken as 0.1 Å, the first-order changes of length include +0.02 Å for La–Se (3.01 Å long), −0.03 Å for La–Te (3.15 Å long) and +0.03 Å for Ba–Se (3.29 Å long).", "With a least direct gap of only 1.35 eV in r²SCAN+rVV10, the Raman strengths are rough, and in our test a gap of 1.2 eV gave ZnO the wrong strongest line. They grow fast as a gap narrows, so any error in the gap shows in them, and a laser of 2.33 eV that is near the real gap, or above it, gives other strengths, by resonance.", "Its harmonic spectrum, by frozen waves, has a mode of 23i cm⁻¹ at the zone-boundary point q = (1, 0, 0) ≡ (0, 1, 0), so the crystal may distort at 0 K, and all of this is for the undistorted structure."]}, "run_times": {"this_property": ["r²SCAN+rVV10 finite-difference Γ-point phonons with their ground state (12 atoms, 80 k-points): 3.9 min on 16 vCPUs (Intel Xeon).", "r²SCAN DFPT permittivity and Born charges with their ground state (12 atoms, 80 k-points, further k-points of its own for the field's response): 57 s on 16 vCPUs (AMD EPYC).", "r²SCAN DFPT Raman tensors and χ⁽²⁾ with their ground state (12 atoms, 24 k-points, 192-point k-mesh for the density and further k-points of its own for the field's response): 17 min on 16 vCPUs (Intel Xeon).", "Together these used 5.7 vCPU-hours."]}}